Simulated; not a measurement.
{"formula": "YPdSn3", "space_group": "I4mm", "property": "orbital make-up of the electronic states", "method": {"name": "r²SCAN, with Löwdin's projections of the states", "program": "our DFT code", "known_error": "In our tests on 61 crystals, our DFT code and VASP agreed within 0.05 eV on a centre and 1 point on a share nine times in ten, but another choice of orbitals often changes a share by 10 to 60% of itself, and typically moves a centre by 0.1 eV, or by 0.3 for an early metal's d and 0.7 for a metal's p."}, "notes": ["Our DFT code projects the states on free atoms' orbitals, made orthogonal by Löwdin's method, and our own script averages over energy, so counts and shares are approximate.", "A shell's centre is the mean energy of the middle 80% of its filled states, over all its element's atoms, and its marks are the means around their 10% and 90% points. Its count includes its share of the bonds, so a formally empty shell has one too.", "Energies are from the Fermi level, and states are counted down to −12 eV, or −17 for Y 4d, Sn 5s and Sn 5p. A shell may have gaps between its marks, so its centre is a mean and needn't be a level. Weight in a distant band can pull a mark far out, and the centre too.", "Densities of states are of both spins, and are converged to about 5%, except beside narrow peaks and in dips. Those at the Fermi level are averaged over about 0.1 eV, so beside a steep edge they take in its tail.", "The rest of the states lies in shells that aren't named, such as most elements' outer s, or in no orbital, as between the atoms. Most metals' empty p shells aren't projected on, so their neighbours' counts and shares take in part of that weight.", "The d shell of Y is wide enough to take in part of the neighbours' states, so its weight in the filled states and at the Fermi level can be too high.", "These states are calculated without spin–orbit coupling, which would split Sn 5p.", "The remaining notes are on the crystal's structure and ground state.", "r²SCAN puts grey tin, the reference for Sn, about 0.1 eV per atom too far below white tin, the metal (against the real difference in Mehl et al., arXiv:2010.07168). So a metal's formation energy can be about 0.1 eV too high for each Sn atom, as our fit to measured intermetallics also finds, with a wide scatter. That changes its energy above the hull only where elemental Sn is a competing phase."], "caution": "The crystal's structure or ground state is in some doubt; see the notes after the results.", "structure": {"cell": {"a": 4.829, "c": 10.808}, "sites": [["Y", "2a", 0, 0, 0], ["Pd", "2a", 0, 0, 0.3148], ["Sn", "2a", 0, 0, 0.5511], ["Sn", "4b", 0, 0.5, 0.2205]], "relaxed_in": "r²SCAN", "starting_structure": "a guess, made by putting other elements into a known structure and scaling its cell"}, "values": {"filled_shells": {"Y 4d": {"electrons_per_atom": 2.0, "centre_eV": -2.55, "lower_mark_eV": -7.3, "upper_mark_eV": -0.5}, "Pd 4d": {"electrons_per_atom": 9.3, "centre_eV": -4.16, "lower_mark_eV": -5.4, "upper_mark_eV": -2.6}, "Sn 5s": {"electrons_per_atom": 1.5, "centre_eV": -7.61, "lower_mark_eV": -10.5, "upper_mark_eV": -2.1}, "Sn 5p": {"electrons_per_atom": 2.7, "centre_eV": -3.52, "lower_mark_eV": -7.7, "upper_mark_eV": -0.9}}, "states_at_the_fermi_level_per_eV_per_atom": 0.27, "mean_states_per_eV_per_atom_in_ranges_from_the_fermi_level": {"−1.5 to 0 eV": 0.38, "−0.3 to 0 eV": 0.31, "0 to 0.3 eV": 0.32, "0 to 1.5 eV": 0.68}, "shares_at_the_fermi_level_percent": {"Sn 5p": 42, "Y 4d": 29, "Sn 5s": 13, "Pd 4d": 9, "the rest": 7}, "states_at_the_fermi_level_per_eV_per_atom_of_its_element": {"Y 4d": 0.39, "Pd 4d": 0.12, "Sn 5s": 0.06, "Sn 5p": 0.19}}, "ground_state": {"method": "r²SCAN", "program": "our DFT code", "energy_above_hull_meV_per_atom": 199, "magnetic_order": "none"}, "notes_on_the_results": {"notes": ["Within 1.5 eV of the Fermi level the density of states, per eV and atom and averaged over about 0.1 eV, is highest (1.05) at the upper end of that range. Within 1.5 eV of the Fermi level it is lowest (0.27) at the Fermi level.", "The remaining notes are on the crystal's structure and ground state.", "The crystal's relaxation moved far from the starting structure."]}, "run_times": {"this_property": ["Our DFT code, r²SCAN single point with density of states (5 atoms, 8×8×8 k-mesh, 15×15×15 k-mesh for the density of states): 70 s on 4 vCPUs (AMD EPYC)."]}}